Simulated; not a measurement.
{"formula": "C10H22", "space_group": "P-1", "property": "relaxed structure and formation energy", "method": {"name": "r²SCAN+rVV10", "program": "dft", "known_error": "On molecular and organic crystals with hydrogen in our tests, none with a Hubbard U, it put 14 formation energies 0.1 eV per atom below their measured enthalpies, and made volumes 5% too small, on average. Its competing phases and elements may have used any of our builds. Put on one zero, their energies agreed within 0.13 meV per atom in nine of ten, but about one magnetic run in fifty ended in another state."}, "notes": ["The hull is built from a list of measured and predicted phases of these elements, in the same method. Most of those were relaxed by a learned potential and then loosely by DFT, which in a few left the potential's cell as it was.", "The formation energy leaves out zero-point energy, which matters with so much hydrogen.", "The cohesive energy is relative to free atoms, and not to free molecules.", "The groups are judged by their atoms' distances, and leave out bonds to metals.", "A label such as C1 counts that element's sites, in the structure's order.", "The formation energy is relative to graphite and H₂ molecules.", "Our list of phases has no other structure of this formula, so none was compared.", "In a crystal of molecules, the gap in r²SCAN+rVV10 was typically 35 to 45% narrower than by G₀W₀ in our tests."], "values": {"formation_energy_eV_per_atom": -0.192, "energy_above_hull_meV_per_atom": 29, "cohesive_energy_eV_per_atom": 4.21, "band_gap_eV": 7.07, "gap_is_direct": false, "least_direct_gap_eV": 7.12, "density_g_per_cm3": 1.02, "volume_Å3_per_atom": 7.25, "magnetic_order": "none", "covalent_groups_of_non_metals_per_formula_unit": {"C10H22": 1}, "dimensions_of_bonding": 0, "is_polar": false, "nearest_neighbours_Å": {"C–H": 1.09}, "neighbours": {"C1, C2, C3 and C4": "2 H at 1.10 Å (106° apart) and 2 C at 1.52 Å (C–C–C 113°)", "C5": "3 H at 1.09 Å and 1 C at 1.52 Å", "H1, H2, H3, H4, H5, H6, H7, H8, H9, H10 and H11": "1 C at 1.09 to 1.10 Å"}, "lowest_mixture_of_other_formulas": [{"formula": "CH4", "space_group": "I-43m", "share_of_atoms": 0.859, "formation_energy_eV_per_atom": -0.258, "structure_is_from": "the Materials Project"}, {"formula": "C", "share_of_atoms": 0.141}], "energy_above_that_mixture_meV_per_atom": 29}, "measured": ["Measured at 150 K: a = 4.174 Å, b = 4.724 Å, c = 13.507 Å, α = 85.97°, β = 81.46° and γ = 74.65° (Bond and Davies, Acta Crystallographica E, 2002; COD 2200853). The relaxed volume is 8.6% smaller. In the measured cell, the relaxed fractional coordinates put every atom but H within 0.07 Å of its measured place, and every H within 0.24 Å. A measured place of H is often rough, above all where it was found with X-rays, which hardly see H and put it too near the atom that it is bonded to.", "Measured: volume 7.93 Å³/atom (150 K, diffraction)."], "structure": {"cell": {"a": 4.006, "b": 4.512, "c": 13.366, "alpha": 86.04, "beta": 81.06, "gamma": 76.48}, "sites": [["C", "2i", 0.0442, 0.389, 0.0441], ["C", "2i", 0.082, 0.5442, 0.138], ["C", "2i", 0.1738, 0.3219, 0.2257], ["C", "2i", 0.2066, 0.4769, 0.3203], ["C", "2i", 0.3094, 0.2512, 0.4062], ["H", "2i", 0.0409, 0.3653, 0.6544], ["H", "2i", -0.0224, 0.1855, 0.2445], ["H", "2i", 0.1561, 0.743, 0.9366], ["H", "2i", 0.1608, 0.2902, 0.8376], ["H", "2i", 0.1205, 0.1098, 0.4276], ["H", "2i", 0.2808, 0.6779, 0.1185], ["H", "2i", 0.2862, 0.2219, 0.02], ["H", "2i", 0.3276, 0.3661, 0.4737], ["H", "2i", 0.3971, 0.6186, 0.3009], ["H", "2i", 0.4187, 0.1586, 0.2016], ["H", "2i", 0.4388, 0.9024, 0.6163]], "relaxed_in": "r²SCAN+rVV10", "before_relaxation": {"source": "a measured one from the Crystallography Open Database", "space_group": "P-1", "cell": {"a": 4.174, "b": 4.724, "c": 13.507, "alpha": 85.97, "beta": 81.46, "gamma": 74.65}, "sites": [["C", "2i", 0.0523, 0.3915, 0.0427], ["C", "2i", 0.0746, 0.5375, 0.1378], ["C", "2i", 0.1817, 0.3198, 0.2229], ["C", "2i", 0.2018, 0.466, 0.3181], ["C", "2i", 0.3145, 0.2469, 0.4022], ["H", "2i", 0.015, 0.406, 0.6599], ["H", "2i", 0.023, 0.199, 0.2389], ["H", "2i", 0.11, 0.73, 0.9413], ["H", "2i", 0.142, 0.329, 0.8399], ["H", "2i", 0.159, 0.132, 0.4203], ["H", "2i", 0.237, 0.654, 0.1228], ["H", "2i", 0.267, 0.255, 0.021], ["H", "2i", 0.322, 0.348, 0.4652], ["H", "2i", 0.365, 0.588, 0.3014], ["H", "2i", 0.399, 0.184, 0.2009], ["H", "2i", 0.468, 0.888, 0.6184]]}}, "notes_on_the_results": {"notes": ["DFT reaches this structure both by itself and after a learned potential has taken the relaxation's first steps. No distortion of lower symmetry was looked for, except any that an order of spins or orbitals brings, so the crystal may be unstable against one.", "Its volume ends 9% smaller than in the measured structure from which it began. The calculation leaves out thermal and zero-point expansion.", "The strongest bonds, judged by their lengths, form separate C₁₀H₂₂ groups, and the shortest contact between those is H–H at 2.25 Å. Between atoms other than H it is C–C at 3.54 Å.", "No moments survive from a start with parallel spins.", "The band gap is indirect, from the zone-boundary point k = (0.5, 0.5, 0) to Γ. The least direct gap lies at a point near k = (0.04, −0.1, 0.37). Here k is in the reciprocal axes of the conventional cell."]}, "run_times": {"relaxation_and_ground_state": ["The learned potential PET-MAD, first guess at the structure, which DFT may not use (32 atoms): 23 s on 4 vCPUs (AMD EPYC).", "r²SCAN+rVV10 single point, 2 runs (32 atoms, 40 k-points, spin-polarised): 7 s each on 16 vCPUs.", "r²SCAN+rVV10 relaxation, 5 runs (32 atoms): from 6 s (40 k-points, 2 steps) to 15 s (40 k-points, 12 steps) on 16 vCPUs (AMD EPYC), summing to 53 s.", "r²SCAN+rVV10 single point with band energies, 3 runs (32 atoms, 40 k-points): from 4 s (bands at 157 k-points) to 9 s (bands at 67 k-points) on 16 vCPUs (AMD EPYC), summing to 19 s.", "Together these used 24 vCPU-minutes."]}}